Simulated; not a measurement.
{"formula": "Ba2NiTeO6", "space_group": "R-3m", "property": "effective masses", "method": {"name": "r²SCAN+U without spin–orbit coupling or phonons, as the bare bands' conductivity masses, averaged over each edge's carriers at 300 K", "program": "The DFT code and BoltzTraP2 26.3.1"}, "notes": ["A carrier's mass is the harmonic mean over directions.", "The distance to the next band is the least at one k-point, among the states within 0.1 eV of the edge.", "The masses are averaged over magnetic domains.", "The moments are held in their order, which a real crystal may have lost at 300 K. Another order, even of nearly the same energy, can halve or double a heavy mass.", "These masses can depend strongly on the U, and with the same U two codes differed by a quarter in one of our tests. Real carriers in such a crystal may hop as small polarons, which are left out.", "The remaining notes are on the crystal's structure and ground state.", "In our tests on oxides of divalent Mn or Ni, the gap in r²SCAN with a U was mostly too narrow, by up to 1.8 eV.", "r²SCAN+U can choose the wrong magnetic order, or give one to a crystal that really has none."], "caution": "Some of these results are doubtful; see the notes after them.", "structure": {"cell": {"a": 5.815, "c": 28.67}, "sites": [["Ba", "6c", 0, 0, 0.1261], ["Ba", "6c", 0, 0, 0.2841], ["Ni", "6c", 0, 0, 0.4062], ["Te", "3a", 0, 0, 0], ["Te", "3b", 0, 0, 0.5], ["O", "18h", 0.1523, 0.8477, 0.4591], ["O", "18h", 0.1557, 0.8443, 0.0391]], "relaxed_in": "r²SCAN+U (U = 2.4 eV on Ni)", "starting_structure": "a measured one from the Crystallography Open Database"}, "values": {"electron_mass_mₑ": 7.9, "electron_masses_by_direction_mₑ": {"in the ab plane": 5.7, "along c": 38}, "electron_density_of_states_mass_mₑ": 9.3, "effective_density_of_conduction_states_at_300_K_per_cm3": 7.1e+20, "distance_to_the_next_conduction_band_of_its_spin_eV": 0.13, "hole_mass_mₑ": 3.2, "hole_masses_by_direction_mₑ": {"in the ab plane": 2.2, "along c": 23}, "hole_density_of_states_mass_mₑ": 4.8, "effective_density_of_valence_states_at_300_K_per_cm3": 2.6e+20, "distance_to_the_next_valence_band_of_its_spin_eV": 0.06}, "ground_state": {"method": "r²SCAN+U", "program": "dft", "energy_above_hull_meV_per_atom": 0, "magnetic_order": "antiferromagnetic"}, "notes_on_the_results": {"notes": ["The magnetic cell is twice as large as the crystal's primitive cell. That folds the bands, so the next band can be the same one, brought from another wavevector."], "on_the_method": {"known_error": "We have no test on magnets or on bands as narrow as its electrons' and holes', whose masses depend strongly on the functional and the U, and whose real carriers often hop as small polarons."}}, "run_times": {"this_property": ["r²SCAN+U single point with band energies, 8 runs (40 atoms, 100 k-points, spin-polarised): from 2.4 min (bands at 33 k-points) to 8.3 min (bands at 257 k-points) on 16 vCPUs, summing to 35 min.", "BoltzTraP2, band interpolation and Boltzmann transport (40 atoms, 26 bands, 469 irreducible k-points): 11 s on 4 vCPUs (AMD EPYC).", "Together these used 9.3 vCPU-hours."]}}